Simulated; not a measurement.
{"formula": "Mg3Pd2Hg3", "space_group": "P-62m", "property": "plasma frequency and Fermi velocity", "method": {"name": "r²SCAN", "program": "The DFT code and BoltzTraP2 26.3.1", "known_error": "In our tests on 28 metals, its plasma frequencies missed the measured ones by 13% in the median and were mostly too high, most of all in the magnets Fe and FeSn, at 1.7 and 2.6 times the measured."}, "notes": ["BoltzTraP2 interpolated the bands from 315 irreducible k-points. The sums over the Fermi surface are at 300 K, without spin–orbit coupling. The plasma frequency is Drude's, unscreened. All electrons are taken to have one mean free path λ, which isn't calculated. Correlations that make electrons heavier are left out."], "values": {"plasma_frequency_eV": 5.7, "rms_fermi_velocity_1e5_m_per_s": 9.95, "resistivity_times_mean_free_path_1e-16_ohm_m2": 16.3, "lowest_plasma_frequency_eV": 5.63, "highest_plasma_frequency_eV": 5.73, "resistivity_times_mean_free_path_along_best_axis_1e-16_ohm_m2": 15.2, "resistivity_times_mean_free_path_along_worst_axis_1e-16_ohm_m2": 17.0}, "structure": {"cell": {"a": 7.341, "c": 3.212}, "sites": [["Mg", "3f", 0.4142, 0, 0], ["Pd", "2d", "1/3", "2/3", 0.5], ["Hg", "3g", 0.7636, 0, 0.5]], "relaxed_in": "r²SCAN", "starting_structure": "a calculated one from the Alexandria database"}, "ground_state": {"method": "r²SCAN", "program": "dft", "energy_above_hull_meV_per_atom": 0, "magnetic_order": "none"}, "notes_on_the_results": {"notes": ["The plasma frequency is 5.73 eV in the ab plane and 5.63 along c, with a root mean square of 5.70. On their own k-mesh, these sums have 0.24 states per eV and atom at the Fermi level.", "The resistivity times λ is 17.0 × 10⁻¹⁶ Ω m² in the ab plane and 15.2 along c, with a harmonic mean of 16.3."]}, "run_times": {"this_property": ["r²SCAN single point with band energies, 2 runs (8 atoms, 324 k-points): 30 s (bands at 64 k-points) and 64 s (bands at 132 k-points) on 4 vCPUs (Intel Xeon).", "r²SCAN single point with band energies, 3 runs (8 atoms, 324 k-points): from 10 s to 33 s (both of those: bands at 320 k-points) on 16 vCPUs, summing to 59 s.", "BoltzTraP2, band interpolation and Boltzmann transport, 3 runs (8 atoms): from 9 s (5 bands, 64 irreducible k-points) to 19 s (6 bands, 132 irreducible k-points) on 4 vCPUs (AMD EPYC), summing to 41 s.", "Together these used 25 vCPU-minutes."]}}